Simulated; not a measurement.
{"formula": "AmI3O9", "space_group": "P2_1/c", "property": "relaxed structure and formation energy", "method": {"name": "r²SCAN", "program": "dft", "known_error": "On compounds of Pa to Cm in our tests, with or without rVV10, it missed over 50 measured formation enthalpies by 0.07 to 0.08 eV per atom and 147 volumes by 2.2% on average."}, "notes": ["DFT took every step of the relaxation. No distortion of lower symmetry was looked for, except any that an order of spins or orbitals brings, so the crystal may be unstable against one.", "The values with spin–orbit coupling rest on a further run, with no atom moved and the spins started along c. All the others leave it out. With Pa to Cm we haven't tested the coupling's effect on the formation energy against measurement, and it can differ much between functionals and between programs.", "The hull is built from a list of measured and predicted phases of these elements, in the same method. Most of those were relaxed by a learned potential and then loosely by DFT, which in a few left the potential's cell as it was.", "In our tests the cohesive energies of Th to Cm missed by up to 1 eV per atom.", "The density takes Am's mass number as 243.", "A label such as I1 counts that element's sites, in the structure's order.", "Nearly all the compounds of Am from which the hull is built are copies of like elements' compounds, so a missing competing phase is likelier than usual.", "A partly filled 5f shell has several states in r²SCAN, and a calculation can end in one that is up to 0.1 eV per atom above the lowest, with another gap and another ranking of the magnetic orders. In our tests against measurement, r²SCAN bound trivalent americium too weakly, by about 0.8 eV for each Am atom, and tetravalent by 0.4. So it can make americium divalent where it really isn't.", "The moments on americium are the spins alone, without the orbital moment. In trivalent americium, the usual kind, the orbital moment cancels the spin, so americium may really have no moment.", "Americium has no stable isotope, so this crystal is radioactive.", "With spin–orbit coupling a gap in r²SCAN is usually too narrow, so it needn't be nearer the real one than the gap without.", "r²SCAN can choose the wrong magnetic order, or give one to a crystal that really has none."], "caution": "Some of these results are doubtful; see the notes after them.", "structure": {"cell": {"a": 8.821, "b": 5.922, "c": 16.823, "beta": 114.52}, "sites": [["Am", "4e", 0.1369, 0.2347, 0.0973], ["I", "4e", 0.069, 0.1841, 0.3495], ["I", "4e", 0.3587, 0.6396, 0.5217], ["I", "4e", 0.4162, 0.5961, 0.7999], ["O", "4e", 0.0641, 0.0545, 0.7051], ["O", "4e", 0.0968, 0.6102, 0.67], ["O", "4e", 0.0906, 0.0809, 0.4565], ["O", "4e", 0.1326, 0.5886, 0.4892], ["O", "4e", 0.3318, 0.5952, 0.8817], ["O", "4e", 0.3449, 0.1818, 0.2553], ["O", "4e", 0.3621, 0.0909, 0.948], ["O", "4e", 0.3687, 0.4931, 0.1323], ["O", "4e", 0.4019, 0.0255, 0.1197]], "relaxed_in": "r²SCAN", "before_relaxation": {"source": "a measured one from the Crystallography Open Database", "space_group": "P2_1/c", "cell": {"a": 8.871, "b": 5.932, "c": 16.744, "beta": 114.78}, "sites": [["Am", "4e", 0.1391, 0.2341, 0.0999], ["I", "4e", 0.0701, 0.1883, 0.3499], ["I", "4e", 0.3575, 0.6391, 0.5227], ["I", "4e", 0.4173, 0.5904, 0.8017], ["O", "4e", 0.0621, 0.0507, 0.7045], ["O", "4e", 0.0925, 0.6052, 0.6699], ["O", "4e", 0.0935, 0.0896, 0.4576], ["O", "4e", 0.1346, 0.6025, 0.4925], ["O", "4e", 0.3368, 0.5911, 0.8852], ["O", "4e", 0.3407, 0.1881, 0.2556], ["O", "4e", 0.3563, 0.0846, 0.9463], ["O", "4e", 0.3692, 0.5018, 0.133], ["O", "4e", 0.4033, 0.0309, 0.12]]}}, "values": {"formation_energy_eV_per_atom": -0.934, "energy_above_hull_meV_per_atom": 0, "cohesive_energy_eV_per_atom": 3.37, "band_gap_eV": 0.64, "gap_is_direct": true, "least_direct_gap_eV": 0.64, "density_g_per_cm3": 6.38, "volume_Å3_per_atom": 15.38, "magnetic_order": "ferromagnetic", "kind_of_order_is_decided_in_this_method": false, "net_moment_μB_per_formula_unit": 6.0, "formation_energy_with_spin_orbit_eV_per_atom": -0.93, "band_gap_with_spin_orbit_eV": 0.53, "dimensions_of_bonding": 3, "is_polar": false, "nearest_neighbours_Å": {"I–O": 1.81, "Am–O": 2.38}, "neighbours": {"Am": "9 O at 2.38 to 2.75 Å", "I1 and I3": "3 O at 1.81 to 1.84 Å [IO₃ trigonal pyramid]", "I2": "4 O (3 at 1.82 to 1.86 and 1 at 2.32 Å) [IO₃ trigonal pyramid]", "O1, O2, O6, O8 and O9": "1 I at 1.81 to 1.84 Å and 1 Am at 2.42 to 2.55 Å", "O3 and O4": "1 I at 1.83 to 1.86 Å and 2 Am at 2.38 to 2.75 Å", "O5": "1 I at 1.82 Å", "O7": "2 I at 1.85 and 2.32 Å (105° apart)"}, "lowest_mixture_of_other_formulas": [{"formula": "Am(IO3)4", "space_group": "P2/c", "share_of_atoms": 0.915, "formation_energy_eV_per_atom": -0.756, "structure_is_by_analogy": true}, {"formula": "AmO2", "space_group": "Fm-3m", "share_of_atoms": 0.069, "formation_energy_eV_per_atom": -3.092}, {"formula": "I2", "share_of_atoms": 0.015}], "energy_above_that_mixture_meV_per_atom": -28}, "measured": ["Measured at 203 K: a = 8.871 Å, b = 5.932 Å, c = 16.744 Å and β = 114.78° (Runde et al., Inorganic Chemistry, 2006; COD 4300606). The relaxed volume is 0.1% smaller. In the measured cell, the relaxed fractional coordinates put every atom within 0.10 Å of its measured place.", "Measured: volume 15.85 Å³/atom (293 K, diffraction)."], "notes_on_the_results": {"notes": ["Its formula gives only the ratio of its atoms. Judged by their distances, some form I2O6 groups.", "The lowest orders that were compared lie within 1 meV per magnetic atom of each other, so in this method the crystal would order only below about 10 K, if at all, unless other pairs of spins couple more strongly.", "Through its 9 O, Am shares edges with 2 Am and 2 I, and corners with 5 I. Through its 3 O, I1 shares an edge with 1 Am, and corners with 2 Am. Through its 4 O, I2 shares edges with 1 Am and 1 I, and a corner with 1 Am. Through its 3 O, I3 shares corners with 2 Am.", "The strongest bonds, judged by their lengths, form a three-dimensional network, which would be layers without the I–O bonds of 2.32 Å or more.", "The formation energy is relative to distorted double hcp Am (antiferromagnetic in r²SCAN, unlike the real metal), solid I₂ and O₂ molecules.", "Another structure of this formula is level with the crystal within the error of a rough estimate, and it wasn't calculated. The estimate rests on a structure that a learned potential relaxed, and DFT didn't.", "The magnetic order is undecided, since the lowest states are too close to rank with confidence.", "The gap depends on the order: in r²SCAN and on the same k-points, another state, with opposed spins and no net moment, has a gap that is 0.06 eV wider.", "The band gap is direct, at the zone-boundary point k = (0.5, 0, 0). Both edges of the gap belong to the majority spin. r²SCAN puts the filled 5f levels of americium too high and the empty ones too low, so the real gap may be much wider than r²SCAN's, as it was by 1.5 to 2 eV in our tests of three dioxides. Here k is in the reciprocal axes of the conventional cell.", "Spin–orbit coupling changes the gap by at most a third, and on average narrows the direct gaps by under a third of the least one, so the bands are taken not to be inverted by it. Its band edges weren't searched for again with spin–orbit coupling, so its gap with that may be too wide."]}, "run_times": {"relaxation_and_ground_state": ["r²SCAN single point, 21 runs (spin-polarised): from 82 s (52 atoms, 18 k-points, light settings) to 39 min (104 atoms, 30 k-points) on 16 vCPUs, summing to 1.9 h.", "r²SCAN relaxation (52 atoms, 24 k-points, spin-polarised, 10 steps): 13 min on 16 vCPUs (Intel Xeon).", "r²SCAN single point with band energies, 3 runs (52 atoms, spin-polarised): from 2.1 min (18 k-points, bands at 18 k-points) to 13 min (60 k-points, bands at 84 k-points) on 16 vCPUs, summing to 22 min.", "r²SCAN+SOC single point with band energies (52 atoms, 18 k-points, bands at 18 k-points): 54 min on 16 vCPUs (Intel Xeon).", "Together these used 54 vCPU-hours."]}}